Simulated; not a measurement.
{"formula": "Rh3IrPt2", "space_group": "P4/mmm", "property": "plasma frequency and Fermi velocity", "method": {"name": "r²SCAN", "program": "The DFT code and BoltzTraP2 26.3.1", "known_error": "In our tests on 28 metals, its plasma frequencies missed the measured ones by 13% in the median and were mostly too high, most of all in the magnets Fe and FeSn, at 1.7 and 2.6 times the measured."}, "notes": ["BoltzTraP2 interpolated the bands from 2100 irreducible k-points. The sums over the Fermi surface are at 300 K, without spin–orbit coupling. The plasma frequency is Drude's, unscreened. All electrons are taken to have one mean free path λ, which isn't calculated. Correlations that make electrons heavier are left out.", "These are the figures of the magnetic order that is given, and can change much with that order.", "The remaining notes are on the crystal's structure and ground state.", "The magnetic orders were compared without spin–orbit coupling, which is strong on Rh, and can change which is lowest.", "r²SCAN can give a metal moments that are too large, or that the real one lacks, and can choose the wrong order."], "caution": "The crystal's structure or ground state is in some doubt; see the notes after the results.", "values": {"plasma_frequency_eV": 6.7, "rms_fermi_velocity_1e5_m_per_s": 4.66, "resistivity_times_mean_free_path_1e-16_ohm_m2": 5.56, "lowest_plasma_frequency_eV": 4.89, "highest_plasma_frequency_eV": 7.44, "resistivity_times_mean_free_path_along_best_axis_1e-16_ohm_m2": 4.45, "resistivity_times_mean_free_path_along_worst_axis_1e-16_ohm_m2": 11.1}, "structure": {"cell": {"a": 2.719, "c": 11.647}, "sites": [["Rh", "1a", 0, 0, 0], ["Rh", "2g", 0, 0, 0.3404], ["Ir", "1d", 0.5, 0.5, 0.5], ["Pt", "2h", 0.5, 0.5, 0.1686]], "relaxed_in": "r²SCAN", "starting_structure": "a calculated one from the Alexandria database"}, "ground_state": {"method": "r²SCAN", "program": "dft", "energy_above_hull_meV_per_atom": 7, "magnetic_order": "antiferromagnetic", "kind_of_order_is_decided_in_this_method": false}, "notes_on_the_results": {"notes": ["The plasma frequency is 7.44 eV in the ab plane and 4.89 along c, with a root mean square of 6.70. On their own k-mesh, these sums have 1.14 states per eV and atom at the Fermi level.", "The resistivity times λ is 4.45 × 10⁻¹⁶ Ω m² in the ab plane and 11.1 along c, with a harmonic mean of 5.56.", "The remaining notes are on the crystal's structure and ground state.", "The magnetic order is undecided, since the lowest states are too close to rank with confidence."]}, "run_times": {"this_property": ["r²SCAN single point with band energies, 18 runs (12 atoms, 648 k-points, spin-polarised): from 27 s (bands at 72 k-points) to 68 s (bands at 320 k-points) on 16 vCPUs (AMD EPYC), summing to 14 min.", "BoltzTraP2, band interpolation and Boltzmann transport, 5 runs (12 atoms): from 23 s (54 bands, 72 irreducible k-points) to 91 s (56 bands, 2,100 irreducible k-points) on 4 vCPUs (AMD EPYC), summing to 3.4 min.", "Together these used 4.0 vCPU-hours."]}}